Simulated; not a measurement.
{"formula": "NaLiRhF5", "space_group": "C2/c", "property": "orbital make-up of the electronic states", "method": {"name": "r²SCAN, with Löwdin's projections of the states", "program": "our DFT code", "known_error": "In our tests on 61 crystals, our DFT code and VASP agreed within 0.05 eV on a centre and 1 point on a share nine times in ten, but another choice of orbitals often changes a share by 10 to 60% of itself, and typically moves a centre by 0.1 eV, or by 0.3 for an early metal's d and 0.7 for a metal's p."}, "notes": ["Our DFT code projects the states on free atoms' orbitals, made orthogonal by Löwdin's method, and our own script averages over energy, so counts and shares are approximate.", "A shell's centre is the mean energy of the middle 80% of its filled states, over all its element's atoms, and its marks are the means around their 10% and 90% points. Its count includes its share of the bonds, so a formally empty shell has one too.", "What a shell has below the lowest energy that is counted, as in the 2s bands of N, O and F, is left out, so its count can be short.", "Energies are from the valence-band top, and states are counted down to −12 eV. A shell may have gaps between its marks, so its centre is a mean and needn't be a level. Weight in a distant band can pull a mark far out, and the centre too.", "The shares of the highest filled and the lowest empty state are means over any states that are degenerate with them. Those within 0.3 eV can differ, since a flatter band nearby can outweigh that state.", "The rest of the states lies in shells that aren't named, such as most elements' outer s, or in no orbital, as between the atoms. Most metals' empty p shells aren't projected on, so their neighbours' counts and shares take in part of that weight.", "The remaining notes are on the crystal's structure and ground state.", "In our tests on compounds of Rh, Ir, Pd, Pt or Au with oxygen or a halogen, the gap in r²SCAN was typically 30 to 50% narrower than HSE06's, which may itself be too wide."], "values": {"filled_shells": {"Rh 4d": {"electrons_per_atom": 7.1, "centre_eV": -2.0, "lower_mark_eV": -6.2, "upper_mark_eV": -0.2}, "F 2p": {"electrons_per_atom": 5.6, "centre_eV": -4.35, "lower_mark_eV": -6.1, "upper_mark_eV": -2.8}}, "shares_within_0.3_eV_of_the_valence_band_top_percent": {"Rh 4d": 73, "F 2p": 25, "the rest": 2}, "shares_within_0.3_eV_of_the_conduction_band_bottom_percent": {"Rh 4d": 71, "F 2p": 22, "the rest": 7}, "shares_of_the_highest_filled_state_percent": {"Rh 4d": 72, "F 2p": 26, "the rest": 2}, "shares_of_the_lowest_empty_state_percent": {"Rh 4d": 72, "F 2p": 20, "the rest": 8}}, "structure": {"cell": {"a": 6.483, "b": 9.165, "c": 7.171, "beta": 112.34}, "sites": [["Na", "4e", 0, 0.3514, 0.25], ["Li", "4e", 0, 0.6883, 0.25], ["Rh", "4a", 0, 0, 0], ["F", "4e", 0, 0.0933, 0.25], ["F", "8f", 0.1243, 0.1904, 0.6208], ["F", "8f", 0.1872, 0.4403, 0.9362]], "relaxed_in": "r²SCAN", "starting_structure": "a calculated one from the Alexandria database"}, "ground_state": {"method": "r²SCAN", "program": "our DFT code", "energy_above_hull_meV_per_atom": 15, "magnetic_order": "none"}, "run_times": {"this_property": ["Our DFT code, r²SCAN single point with density of states (16 atoms, 100 k-points, 1,089-point k-mesh for the density of states): 24 s on 16 vCPUs (Intel Xeon)."]}}